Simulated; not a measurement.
{"formula": "Cm2SCl4", "space_group": "C2/c", "property": "refractive index and optical absorption", "method": {"name": "r²SCAN by independent particles, moved to HSE06's gap, without excitons, local fields, phonons or spin–orbit coupling", "program": "dft", "known_error": "We have no test on magnets, and in our tests on 54 other crystals with direct gaps over 1.2 eV, it missed the refractive index measured below the gap by 3% on average."}, "notes": ["In a magnet one shift for all transitions is crude, and those within an ion's own shell, which colour many such crystals, are missing. If p, d or f levels of Cm form a band edge, spin–orbit coupling mixes them, which can brighten a weak or forbidden transition, though not one that parity forbids. r²SCAN misplaces the f levels of Cm, so the transitions from or to them are unreliable.", "Spin–orbit coupling, which is left out, narrows the band gap by an estimated 0.29 eV, and may move the onsets by as much.", "The onsets share the error of HSE06's gap. We have no test on such magnets, and in our tests on four magnetic dioxides of actinides HSE06 missed the measured gap by 0.3 eV on average.", "Coordinates of k are in the reciprocal axes of the conventional cell.", "The remaining notes are on the crystal's structure and ground state.", "Nearly all the compounds of Cm from which the hull is built are copies of like elements' compounds, so a missing competing phase is likelier than usual.", "The gap of a halide in r²SCAN is typically 25 to 35% too narrow, by our tests.", "With spin–orbit coupling a gap in r²SCAN is usually too narrow, so it needn't be nearer the real one than the gap without.", "r²SCAN can choose the wrong magnetic order, or give one to a crystal that really has none."], "structure": {"cell": {"a": 15.327, "b": 6.451, "c": 7.043, "beta": 98.03}, "sites": [["Cm", "8f", 0.1071, 0.2068, 0.0769], ["S", "4e", 0, 0.9356, 0.25], ["Cl", "8f", 0.0885, 0.3952, 0.4246], ["Cl", "8f", 0.2203, 0.0789, 0.8201]], "relaxed_in": "r²SCAN", "starting_structure": "a guess, made by putting other elements into another crystal's structure, with its cell estimated from like compounds, by learned potentials and a fit to DFT's volumes"}, "values": {"refractive_index_at_long_wavelengths": 2.05, "electronic_permittivity": 4.22, "refractive_index_at_589_nm": 2.1, "refractive_index_at_589_nm_by_polarisation": {"along b": 2.07, "along a": 2.1, "perpendicular to the ab plane": 2.14}, "birefringence_at_long_wavelengths": 0.056, "birefringence_at_589_nm": 0.063, "abbe_number": 30, "onset_of_direct_absorption_at_1_per_μm_eV": 4.72, "onset_above_band_gap_eV": 0.03, "onset_of_direct_absorption_at_10_per_μm_eV": 4.79, "direct_absorption_at_589_nm_per_μm": 0, "efficiency_of_an_ideal_solar_cell_0.5_μm_thick_by_direct_absorption_percent": 0.0}, "ground_state": {"method": "r²SCAN", "program": "dft", "energy_above_hull_meV_per_atom": 4, "magnetic_order": "antiferromagnetic"}, "notes_on_the_results": {"notes": ["Every transition is moved up by 1.44 eV, which makes the least direct gap 4.71 eV, as in HSE06. That is also its band gap, to within 0.02 eV.", "The transition across r²SCAN's least direct gap, at a point near k = (0, 0.38, 0), is forbidden or nearly so: its Kane energy 2|p|²/m is under 0.01 eV. The first transition at that point whose mean Kane energy is 1 eV or more lies 2.31 eV higher. But absorption is strong just above that gap, so the transition across the least direct gap doesn't describe the edge.", "The polarisations' onsets lie close together: their spread, from where one reaches 1 per μm to where all do, is 0.06 eV.", "Up to 12 eV, the mean ε₂, smoothed by 0.1 eV, has peaks of 2.5 at 5.1 eV and 6.3 at 8.7 eV."]}, "run_times": {"this_property": ["HSE06 single point with band energies (14 atoms, 18 k-points, bands at 7 k-points, spin-polarised): 6.1 min on 16 vCPUs (AMD EPYC).", "r²SCAN single point with independent-particle optics, 2 runs (14 atoms, 120 k-points, spin-polarised): 61 s (1 k-point for the optics, 77 empty bands) and 11 min (112 empty bands, k·p interpolation between the k-points) on 16 vCPUs (AMD EPYC).", "Together these used 4.9 vCPU-hours."]}}